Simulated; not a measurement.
{"formula": "La2Pd3Si", "space_group": "Pmm2", "property": "optical response and colour of a metal", "method": {"name": "r²SCAN", "program": "dft", "known_error": "In our tests on 21 metals, its reflectance near 633 nm missed the measured one by 4 percentage points in the median, but by 19 to 28 in copper, TiN and AuAl₂, and in an earlier test by 38 in VN."}, "notes": ["The spectrum is that of independent particles, without local fields or spin–orbit coupling. The free electrons' damping isn't calculated, but taken as 0.1 eV. The transitions between bands are smeared by 0.1 eV, and their lifetimes, which would smooth peaks and dips, are left out.", "A reflectance is a flat surface's at normal incidence, and the colour is that of its mirror reflection in daylight. They and ε are means over polarisations. The film is free-standing and has that mean ε, and the sunlight is AM1.5G. The sphere is far smaller than the wavelength, and a value for a range is a mean over photon energy.", "r²SCAN misplaces the f levels of La, so the transitions from or to them are unreliable.", "The lowest plasmon is taken as the first energy at which ε₁ rises through zero with an ε₂ under 2, or under 5 if that zero is sharp. The strongest peak of energy loss can lie far higher. Over 8 eV ε₁ often grazes zero, so the plasmon can be many eV wide, and another zero could have counted. Its energy hasn't been tested against measurement."], "values": {"unscreened_plasma_energy_of_free_electrons_eV": 3.32, "least_unscreened_plasma_energy_over_polarisations_eV": 3.16, "polarisation_of_plasmon_and_onset": "none, as they are those of the mean ε", "lowest_plasmon_eV": 11.14, "interband_onset_eV": null, "reflectance_percent": {"450 nm": 47, "550 nm": 48, "633 nm": 56, "650 nm": 57}, "permittivity_at_633_nm": {"ε1": -4.6, "ε2": 15}, "interband_ε2": {"0.5 eV": 52, "0.75 eV": 51, "1 eV": 28, "1.25 eV": 29, "1.5 eV": 24, "2 eV": 14, "3 eV": 12, "5 eV": 7.1}, "plasmonic_quality_−ε1/ε2_at_633_nm": 0.31, "colour_CIELAB": {"L*": 76, "a*": 5, "b*": 3, "C*": 6}, "sunlight_absorbed_by_an_opaque_piece_percent": 44, "daylight_through_a_10_nm_film_percent": 34, "width_of_hyperbolic_range_eV": 0.0, "absorption_of_a_small_sphere_in_water_um2_per_um3": {"400 to 700 nm": 19, "700 to 1350 nm": 5.8}, "mean_interband_ε2_from_800_to_2500_nm": 36}, "structure": {"cell": {"a": 3.94, "b": 4.388, "c": 7.739}, "sites": [["La", "1a", 0, 0, 0], ["La", "1b", 0, 0.5, 0.4876], ["Pd", "1c", 0.5, 0, 0.3304], ["Pd", "1c", 0.5, 0, 0.681], ["Pd", "1d", 0.5, 0.5, 0.1244], ["Si", "1d", 0.5, 0.5, 0.8123]], "relaxed_in": "r²SCAN", "starting_structure": "a calculated one from the Alexandria database"}, "ground_state": {"method": "r²SCAN", "program": "dft", "energy_above_hull_meV_per_atom": 41, "magnetic_order": "none"}, "notes_on_the_results": {"notes": ["The free electrons' plasma energy is 3.32 eV (3.4 along a, 3.2 along b and 3.4 along c). The mean ε₁ first rises through zero at 0.60 eV, but with an ε₂ of 61 that is too damped to count as a plasmon. The lowest zero that is sharp, or has little loss, is the plasmon at 11.14 eV.", "The mean ε₂ of the transitions between bands is already over 1 at 0.3 eV, the lowest energy that is looked at, so no onset is given. A clear window, in which it stays under 1 just above the plasmon, is looked for only where the plasmon lies under 5 eV.", "At 633 nm, by axis, ε is 2.5 + 13i along a, −9.8 + 17i along b and −6.6 + 15i along c. Depending on the polarisation, it reflects 43% along a, 65% along b and 59% along c, a contrast of 21 points by the unrounded values.", "The absorption of a small sphere of it in water has no strong, clear peak between 0.5 and 5 eV, but rises to 72 μm² per μm³ by 5 eV. The sphere's plasmon needs ε₁ near −3.5 and a small ε₂.", "From 0.93 eV to 3.15 eV, ε₁ is negative for one polarisation and positive for another, and that is the widest of several such stretches. But to count as hyperbolic it has to be larger in size than ε₂ in both, and no such range is 0.05 eV wide. Within that stretch it comes nearest at 2.27 eV, where ε is 3.5 + 11i along a, −3.0 + 13i along b and −3.4 + 11i along c."]}, "run_times": {"this_property": ["r²SCAN single point with independent-particle optics (6 atoms, 432 k-points, 216-point k-mesh for the optics, 120 bands, k·p interpolation between the k-points): 96 s on 4 vCPUs (AMD EPYC)."]}}